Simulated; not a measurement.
{"formula": "RaPbTeO6", "space_group": "P312", "property": "refractive index and optical absorption", "method": {"name": "r²SCAN by independent particles, moved to HSE06's gap, without excitons, local fields, phonons or spin–orbit coupling", "program": "dft", "known_error": "In our tests on 54 crystals with direct gaps over 1.2 eV, it missed the refractive index measured below the gap by 3% on average, while Abbe numbers were about a quarter too high, and absorption near the edge was often only half the measured."}, "notes": ["If p, d or f levels of Pb and Te form a band edge, spin–orbit coupling mixes them, which can brighten a weak or forbidden transition, though not one that parity forbids.", "The onsets share the error of HSE06's gap. In our tests on 150 semiconductors to which it gave 1 to 4 eV, HSE06 missed the measured gap by 0.3 eV on average, and was up to about 1 eV too narrow in ionic ones.", "The remaining notes are on the crystal's structure and ground state.", "Nearly all the compounds of Ra from which the hull is built are copies of like elements' compounds, so a missing competing phase is likelier than usual.", "The gap in r²SCAN is typically 20 to 30% too narrow, by our tests."], "structure": {"cell": {"a": 5.515, "c": 5.913}, "sites": [["Ra", "1a", 0, 0, 0], ["Pb", "1d", "1/3", "2/3", 0.5], ["Te", "1f", "2/3", "1/3", 0.5], ["O", "6l", 0.3988, 0.0317, 0.6919]], "relaxed_in": "r²SCAN", "starting_structure": "a guess, made by putting other elements into another crystal's structure, with its cell estimated from like compounds, by learned potentials and a fit to DFT's volumes"}, "values": {"refractive_index_at_long_wavelengths": 1.89, "electronic_permittivity": 3.56, "refractive_index_at_589_nm": 1.94, "refractive_index_at_589_nm_by_polarisation": {"across c": 1.96, "along c": 1.88}, "birefringence_at_long_wavelengths": 0.068, "birefringence_at_589_nm": 0.078, "abbe_number": 24, "onset_of_direct_absorption_at_1_per_μm_eV": 3.87, "onset_above_band_gap_eV": 0.68, "onset_of_direct_absorption_at_10_per_μm_eV": 4.28, "direct_absorption_at_589_nm_per_μm": 0, "efficiency_of_an_ideal_solar_cell_0.5_μm_thick_by_direct_absorption_percent": 0.5}, "ground_state": {"method": "r²SCAN", "program": "dft", "energy_above_hull_meV_per_atom": 0, "magnetic_order": "none"}, "notes_on_the_results": {"notes": ["Every transition is moved up by 0.96 eV, which makes the least direct gap 3.24 eV, as in HSE06. The band gap in HSE06 is 3.20 eV, and without phonons nothing is absorbed between the two.", "The transition across r²SCAN's least direct gap, at Γ, is weak: its Kane energy 2|p|²/m is 0.01 eV, as a mean over polarisations (0.02 across c and 0.00 along c). That is summed over the 2 transitions within about 0.03 eV of the lowest. The first transition at that point whose mean Kane energy is 1 eV or more lies 0.84 eV higher.", "Direct absorption that is under 1 per μm, but can still matter in a thick piece, begins at the least direct gap of 3.24 eV.", "The polarisations' onsets lie close together: their spread, from where one reaches 1 per μm to where all do, is 0.08 eV.", "Up to 10 eV, the mean ε₂, smoothed by 0.1 eV, has peaks of 3.0 at 5.1 eV and 2.5 at 7.2 eV.", "Sunlight (AM1.5G) offers 1.1 mA/cm² above the band gap of 3.20 eV, of which a film 500 nm thick on a mirror, with no reflection at its front, absorbs 0.2. With only the radiative loss of a perfect absorber with that gap, a film's efficiency would be 0.5%.", "Spin–orbit coupling, which is left out, narrows the band gap by 0.06 eV, but hardly changes the least direct one."]}, "run_times": {"this_property": ["HSE06 single point with band energies (9 atoms, 4×4×4 k-mesh, bands at 2 k-points): 38 s on 16 vCPUs (Intel Xeon).", "r²SCAN single point with independent-particle optics, 2 runs (9 atoms, 5×5×5 k-mesh): 20 s (1 k-point for the optics, 20 empty bands) and 8.9 min (37 empty bands, k·p interpolation between the k-points) on 4 vCPUs (Intel Xeon).", "Together these used 47 vCPU-minutes."]}}